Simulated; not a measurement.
{"formula": "Nb14VGa", "space_group": "P4/mmm", "property": "magnetic ground state among collinear orders", "method": {"name": "r²SCAN", "program": "dft", "known_error": "On metals of V to Ni other than oxides and halides in our tests, it told rightly whether a magnet has a net moment or is an antiferromagnet in 82 of 96, made strong magnets' net moments 14% too large on average, and gave moments to 13 of 22 that have no magnetic order. Its competing phases and elements may have used any of our builds. Put on one zero, their energies agreed within 0.13 meV per atom in nine of ten, but about one magnetic run in fifty ended in another state."}, "notes": ["The moments are spins alone, and a site's is that within a sphere whose radius is about 0.4 of its atom's shortest bond.", "A label such as Nb5 counts that element's sites, in the structure's order.", "Plain r²SCAN's moments in the antiferromagnetic metals that we tested were about right where the measured ones are large, but 1 to 2 μB too high where those are about 2 μB or less. Plain r²SCAN also gives moments, small or large, to many metals that have no magnetic order."], "caution": "Some of these results are doubtful; see the notes after them.", "values": {"magnetic_order": "antiferromagnetic", "kind_of_order_is_decided_in_this_method": true, "net_moment_μB_per_formula_unit": 0.0, "site_moments_μB": {"Nb5": [0.09, -0.09], "V": [1.34, -1.34]}, "list_of_orders": [{"order": "the ground state's order (spins opposed in all of the V–V pairs at 6.55 Å)", "energy_meV_per_magnetic_atom": -28}, {"order": "spins opposed in 2/3 of the V–V pairs at 6.55 Å (0.6 μB on V)", "energy_meV_per_magnetic_atom": -2.9}, {"order": "spins opposed in 1/3 of the V–V pairs at 6.55 Å (0.7 μB on V)", "energy_meV_per_magnetic_atom": -2.0}, {"order": "no moments", "energy_meV_per_magnetic_atom": 0}]}, "structure": {"cell": {"a": 6.567, "c": 6.544}, "sites": [["Nb", "1a", 0, 0, 0], ["Nb", "1c", 0.5, 0.5, 0], ["Nb", "2e", 0, 0.5, 0.5], ["Nb", "2f", 0, 0.5, 0], ["Nb", "8r", 0.2466, 0.2466, 0.25], ["V", "1b", 0, 0, 0.5], ["Ga", "1d", 0.5, 0.5, 0.5]], "relaxed_in": "r²SCAN", "starting_structure": "a calculated one from the Alexandria database"}, "ground_state": {"method": "r²SCAN", "program": "dft", "energy_above_hull_meV_per_atom": 48}, "notes_on_the_results": {"notes": ["By their coarse meshes of k-points, the list's energies can be several meV off.", "Spins are opposed in all of the V–V pairs at 6.54 Å and in all at 6.57 Å. The spins form alternating (111) layers, 3.8 Å apart. Only some starts reach its moments, and DFT often gives such a metal moments that the real one lacks, so this one's may not be real.", "This is the lowest state found from nine collinear starts. The list's distances and energies, per V, are from rougher runs with fewer k-points, on the structure relaxed from parallel spins. With the two compared states relaxed and with the full k-points, this state lies 46 meV per V below the state without moments. The list leaves out further states, from 0.0 up."]}}